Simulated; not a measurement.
{"formula": "TaFeSi", "space_group": "P-62m", "property": "magnetocrystalline anisotropy and orbital moments", "method": {"name": "r²SCAN with spin–orbit coupling, in the projected form, by second variation, summed by tetrahedra, without the spins' canting", "program": "dft", "known_error": "On 20 ferromagnetic metals in our tests, given their measured structures and orders, it had the measured easy direction for 16 and the anisotropy constant within a factor of two for 10, but another order can reverse its sign. r²SCAN has no unique form for spins that can tilt. On 60 random magnets with small cells, in the DFT code but with smearing, older PAW data and coarser k-meshes, the spin–orbit part in its multicollinear form, which we trust less, differed from the projected form's by a median of 21%, and had the other sign for 6."}, "notes": ["With so heavy an element, second variation can be a third off a self-consistent result.", "The anisotropy is for 0 K, and includes the dipolar energy. We haven't tested the orbital moments against measurements.", "An element's sites are numbered as they come in the structure.", "The remaining notes are on the crystal's structure and ground state.", "r²SCAN puts the magnetic metals Cr, Fe and Co too low in energy beside many of their compounds, so one that has been made can seem unstable, most of all where that element is among its competing phases.", "r²SCAN can give a metal moments that are too large, or that the real one lacks, and can choose the wrong order."], "caution": "The crystal's structure or ground state is in some doubt; see the notes after the results.", "structure": {"cell": {"a": 6.369, "c": 3.49}, "sites": [["Ta", "3f", 0.4108, 0, 0], ["Fe", "3g", 0.7483, 0, 0.5], ["Si", "1a", 0, 0, 0], ["Si", "2d", "1/3", "2/3", 0.5]], "relaxed_in": "r²SCAN", "starting_structure": "a calculated one from the Open Quantum Materials Database"}, "values": {"anisotropy_constant_MJ_per_m3": 0.74, "anisotropy_energy_meV_per_magnetic_atom": 0.19, "easy_axis": "c", "hard_axis": "a", "direction_is_clear_of_the_k_point_error": true, "orbital_moments_μB": {"spins along c": {"Ta": -0.004, "Fe": 0.106, "Si1": -0.002}, "spins along [120]": {"Ta": -0.002, "Fe": 0.101, "Si1": -0.005}}}, "ground_state": {"method": "r²SCAN", "program": "dft", "energy_above_hull_meV_per_atom": 8, "magnetic_order": "antiferromagnetic"}, "notes_on_the_results": {"notes": ["In the calculated order, spins are parallel out to 3.49 Å, and opposed in 2/3 of the Fe–Fe pairs at 4.20 Å and in none at 4.46 Å. The real crystal's pattern can be another.", "Spin–orbit coupling is added to the collinear state by second variation. In r²SCAN the spin moments within atomic spheres are Fe ±2.10 and ±2.01; Si1 ±0.04 μB.", "The easiest direction is c. Spins along [120] cost 0.189 meV per magnetic atom more, and along a, the hardest, 0.238. The barrier between the first two is K = 0.74 MJ/m³, to within about 0.12 from the k-points and how they are summed. The order has less symmetry than the crystal, and this is for the domain whose spins are reversed by the shortest step along [110] and kept by that along a.", "In meV per magnetic atom, the energy along [120] less that along c is made of +0.134 from spin–orbit coupling in second variation with smearing, +0.029 from removing the smearing and +0.026 from the dipolar fields between the atoms (without a sample's shape). Half the change in each element's spin–orbit energy is Ta +0.294, Fe −0.110, Si +0.003. That splits what two elements cause together equally between them, and would add up to the first part if second order were exact. Here the shares add up to +0.187, which is far from it, so they are at best a rough guide to which element causes the anisotropy.", "Orbital moments are means over a site's atoms, projected on orthogonalised (Löwdin) atomic orbitals, in second variation, and positive where parallel to the atom's spin.", "The dipolar part is summed over the spin density of the run without spin–orbit coupling. It leaves out each atom's field on itself, taking an atom to be all the points that lie nearest to it. With touching spheres as the atoms, it would be +0.028 meV per magnetic atom, in place of +0.026.", "In its projected form, r²SCAN sees the spin density only along the direction that is being tested, so a tilt of the spins away from that direction has no exchange field. Symmetry lets the spins cant when they lie along some of these directions. The projected form leaves out the energy of that canting, which can exceed the whole anisotropy, and reverse its sign.", "The finest k-mesh has 1,296 points. The directions' energies are summed on it by tetrahedra, which have no smearing but converge more slowly with the k-mesh. The density, the spin and orbital moments and the elements' shares have a Gaussian smearing of 0.1 eV. The PAW data and the cutoff, of 561 eV, are the defaults of the DFT code.", "The remaining notes are on the crystal's structure and ground state.", "The crystal lies 8 meV per atom above another structure of this formula, one from the Materials Project in space group Pnma.", "A non-collinear magnetic order, of which none was calculated, is likely to be lower.", "In its magnetic order, a distortion shifts atoms by up to 0.02 Å, which is averaged out in the structure that is given."]}, "run_times": {"this_property": ["r²SCAN single point (18 atoms, 162 k-points, spin-polarised): 82 s on 8 vCPUs (Intel Xeon).", "NumPy and SciPy, dipolar sum over the spin density: 11 s on 8 vCPUs (Intel Xeon).", "r²SCAN single point with force-theorem magnetic anisotropy, continued from the converged state (18 atoms, 162 k-points, 1,296-point k-mesh for the non-self-consistent bands, spin-polarised): 22 min on 8 vCPUs (Intel Xeon).", "Together these used 3.1 vCPU-hours."]}}